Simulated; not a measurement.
{"formula": "Bi4FeAl7O18", "space_group": "P2", "property": "piezoelectric response", "method": {"name": "r²SCAN+U (U = 2.5 eV on Fe), from the Berry phases and stresses of strained cells, the Born charges and the vibrations at Γ, at 0 K, with those charges from Berry phases, and with the electronic permittivity in HSE06, in its magnetic order", "program": "dft", "known_error": "In our tests of r²SCAN on three crystals like wurtzite, d₃₃ was 2 to 20% from the measured one, and a soft crystal's coefficients, or those whose electrons' and atoms' parts largely cancel, can be much further off; none of those tests was on a magnet."}, "notes": ["Perturbation theory here doesn't take r²SCAN with spin, so the electronic permittivity, on which k² and g rest in part, is HSE06's. In our tests HSE06's electronic permittivity was 5% below the measured one in MnO, and 7 to 25% below PBEsol+U's in four oxides.", "The coefficients are the independent ones of one domain, in Voigt's notation, with x along a and y in the plane of a and b. e is for a held strain, and d for a free crystal. Both change sign in the inverted crystal.", "The values leave out spin–orbit coupling.", "The remaining notes are on the crystal's structure and ground state.", "In our tests on oxides, the gap in r²SCAN with a U missed measured ones by 0.5 eV on average, and was about as often too wide as too narrow.", "r²SCAN+U can choose the wrong magnetic order, or give one to a crystal that really has none."], "caution": "Some of these results are doubtful; see the notes after them.", "values": {"largest_longitudinal_e_C_per_m2": 0.07, "largest_longitudinal_d_pC_per_N": 0.4, "largest_shear_d_pC_per_N": 0.8, "size_of_hydrostatic_d_pC_per_N": 0.4, "largest_longitudinal_g_mV_m_per_N": 3.5, "largest_thickness_coupling_k2_percent": 0.0, "largest_shear_thickness_coupling_k2_percent": 0.0, "largest_clamped_film_e31f_C_per_m2": 0.06, "largest_harvesting_figure_GPa": 0.04, "e_C_per_m2": {"e14": 0.02, "e16": 0.04, "e21": 0.06, "e22": 0.05, "e23": 0.04, "e25": 0.03, "e34": 0.04, "e36": -0.04}, "d_pC_per_N": {"d14": 0.2, "d16": 0.7, "d21": 0.2, "d22": 0.1, "d23": 0.1, "d25": 0.3, "d34": 0.4, "d36": -0.6}, "elastic_constants_GPa": {"C11": 176, "C12": 60.7, "C13": 84.9, "C22": 248, "C23": 69.5, "C33": 200, "C44": 83.0, "C55": 99.2, "C66": 60.9, "C15": 0.2, "C25": 4.3, "C35": -0.7, "C46": 0.3}}, "structure": {"cell": {"a": 7.773, "b": 5.755, "c": 8.173, "beta": 90.15}, "sites": [["Bi", "2e", 0.1747, -0.0027, 0.3319], ["Bi", "2e", 0.3289, 0, 0.8295], ["Fe", "1a", 0, 0.2645, 0], ["Al", "1a", 0, 0.7424, 0], ["Al", "1d", 0.5, 0.2627, 0.5], ["Al", "1d", 0.5, 0.7397, 0.5], ["Al", "2e", 0.15, 0.5048, 0.6583], ["Al", "2e", 0.3552, 0.5027, 0.1626], ["O", "1b", 0, 0.5168, 0.5], ["O", "1c", 0.5, 0.4993, 0], ["O", "2e", 0.1283, 0.7484, 0.7934], ["O", "2e", 0.13, 0.2503, 0.7821], ["O", "2e", 0.1416, 0.5141, 0.0906], ["O", "2e", 0.148, 0.99, 0.0678], ["O", "2e", 0.3584, 0.0004, 0.5658], ["O", "2e", 0.3625, 0.5017, 0.584], ["O", "2e", 0.374, 0.2531, 0.2932], ["O", "2e", 0.3784, 0.7501, 0.2939]], "relaxed_in": "r²SCAN+U (U = 2.5 eV on Fe)", "starting_structure": "a guess, made by putting other elements into another crystal's structure, and relaxing or resizing it with learned potentials"}, "ground_state": {"method": "r²SCAN+U", "program": "dft", "energy_above_hull_meV_per_atom": 7, "magnetic_order": "antiferromagnetic"}, "notes_on_the_results": {"notes": ["The longitudinal e is largest in size along (x, y, z) = (0.65, 0.72, 0.25), at +0.07 C/m². Of that, −0.01 comes from the electrons with the atoms held, and +0.08 from the atoms' shifts, to which the vibration at 366 cm⁻¹ (85% O and 13% Al, by kinetic energy) gives +0.09.", "A plate's most nearly longitudinal thickness vibration has a coupling k² of under 0.1%, however the plate is cut. A shear thickness vibration's k² is under 0.1% in any cut.", "In a film that its substrate holds in the plane, the transverse coefficient e₃₁,f, which is the charge on its faces for a stretch in the plane, is up to 0.06 C/m² in size, with the film's normal along b. With that normal, e₃₁,f is +0.06 C/m² for a stretch along (x, y, z) = (0.79, 0.00, 0.61), against +0.01 for one across that. Of the +0.06, −0.02 comes from the electrons with the atoms held, and +0.08 from the atoms' shifts, to which the vibration at 135 cm⁻¹ (68% Bi, 14% O and 13% Fe, by kinetic energy) gives +0.05. The harvesting figure e₃₁,f²/ε is under 0.1 GPa.", "In size, the largest longitudinal d is 0.4 pC/N, along (x, y, z) = (0.78, 0.62, −0.09). The largest voltage coefficient g of a plate with electrodes on its faces, which is d over the free crystal's permittivity, both along its normal, is 3.5 mV m/N, along (x, y, z) = (0.79, 0.62, −0.05). The largest shear coefficient of any cut is 0.8 pC/N in size, with the field along (x, y, z) = (−0.88, 0.00, 0.48), and the shear in a plane that contains the field. The hydrostatic coefficient, which is the polarisation that an equal pressure on all sides gives, is 0.4 pC/N in size. For a field along the polar axis, in whichever sense gives the larger result, the least of the three principal strain coefficients is 0.0 pC/N. That is no further from zero than its error of 0.8 pC/N, so its sign isn't settled.", "No total e here reaches 0.1 C/m², and two programs' values can differ by 0.02 C/m², so e and the figures that follow from it are rough.", "For comparison, the crystal was relaxed again and calculated wholly in PBEsol, with a U of 3.5 eV on Fe. Its volume there is 0.2% smaller. Its gap on the k-mesh is then 2.26 eV. That gives a largest longitudinal e of 0.12 C/m² and d of 0.8 pC/N. That relaxation, and any run in PBEsol with phonons or Berry phases, count in this record's times, but not in its values."]}, "run_times": {"this_property": ["r²SCAN+U finite-difference Γ-point phonons with their ground state (60 atoms, 24 k-points, spin-polarised): 2.2 h on 16 vCPUs (Intel Xeon).", "r²SCAN+U single point with Berry-phase polarisation, 100 runs (60 atoms, spin-polarised): from 51 s (3×3×3 k-mesh) to 4.8 min (36 k-points) on 16 vCPUs, summing to 3.7 h.", "HSE06 single point (60 atoms, 9 k-points, spin-polarised): 4.5 min on 16 vCPUs (Intel Xeon).", "HSE06 DFPT permittivity and Born charges with their ground state (60 atoms, 9 k-points, further k-points of its own for the field's response, spin-polarised): 30 min on 32 vCPUs (Intel Xeon).", "PBEsol+U single point, 2 runs (60 atoms, spin-polarised): 32 s (18 k-points) and 71 s (60 k-points) on 16 vCPUs (Intel Xeon).", "PBEsol+U relaxation (60 atoms, 18 k-points, spin-polarised, 5 steps): 54 s on 16 vCPUs (Intel Xeon).", "PBEsol+U single point with band energies, 2 runs (60 atoms, 60 k-points, spin-polarised): 2.4 min (bands at 46 k-points) and 2.9 min (bands at 51 k-points) on 16 vCPUs (Intel Xeon).", "PBEsol+U DFPT Γ-point phonons, permittivity and Born charges with their ground state (60 atoms, 24 k-points, further k-points of its own for the field's response, spin-polarised): 27 min on 16 vCPUs (Intel Xeon).", "PBEsol+U single point with Berry-phase polarisation, 9 runs (60 atoms, 3×3×3 k-mesh, spin-polarised): 23 to 68 s each on 16 vCPUs (Intel Xeon), summing to 5.8 min.", "Together these used 122 vCPU-hours."]}}